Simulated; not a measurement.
{"formula": "LaRhO3", "space_group": "Pnma", "property": "point defect", "of": {"defect": "interstitial H"}, "method": {"name": "DD-RSH-CAM supercell at one k-point, with the atoms held where r²SCAN left them after a search in PBEsol, and corrected for its size", "program": "VASP 6.6.1, with our DFT code for the band gap and the permittivities, and pydefect 0.10.1 for the correction", "known_error": "This sort of defect wasn't checked systematically, but donors' levels deeper than 0.1 eV were 0.4 eV from measured ones on average, and anion vacancies' 0.2 eV."}, "notes": ["Charges from +1 to −1 were calculated, in a supercell of 80 atoms whose images lie 11.0 Å apart. There, at one mean-value k-point, away from Γ, VASP relaxed 13 defect structures with PBEsol, and then, with r²SCAN, the best at each charge that the defect held. A relaxation stops, often at its first step in the second functional, once it is predicted to gain under 4 meV more in the first or 8 meV in the second, and that gain is counted. One that runs out of steps may have up to 50 meV left. The size correction (after Kumagai and Oba) uses a static permittivity of 21 to 22 by axis.", "VASP then ran DD-RSH-CAM on three of the defect's structures and on the perfect cell, with the atoms held. Those are the states that were stable in r²SCAN or might become so, and the hybrid hasn't tested any other charge. The valence-band top is the perfect cell's highest level, moved by r²SCAN's step from its k-point to the true top, and the gap of 2.6 eV is DD-RSH-CAM's by our DFT code. DD-RSH-CAM's share of exact exchange falls from 100% at short range to 10% at long range, which is the inverse of the crystal's electronic permittivity, and is half way between at 0.3 Å. Where a band edge is made of d levels whose shell isn't full, DD-RSH-CAM's gap can be far too wide: by 1 to 3 eV in the monoxides from MnO to NiO (Liu et al., 2020, J. Phys.: Condens. Matter 32, 015502). In our tests it is 0.7 eV too wide in TiO₂, whose shell is empty, and in LiCoO₂, whose cobalt has no moment, it is 6.5 eV where HSE06 gives 4.2.", "Only its likeliest places were calculated, so a lower one may have been missed. Only the nearest neighbours are listed, so longer bonds may be left out."], "caution": "Some of these results are doubtful; see the notes after them.", "values": {"host_band_gap_eV": 2.6, "stable_charges": [1, 0], "transition_levels": [{"charges": "+1/0", "above_valence_band_eV": 1.96, "below_conduction_band_eV": 0.64}]}, "structure": {"cell": {"a": 5.751, "b": 7.904, "c": 5.516}, "sites": [["La", "4c", 0.0616, 0.25, 0.4843], ["Rh", "4a", 0, 0, 0], ["O", "4c", 0.4759, 0.25, 0.5966], ["O", "8d", 0.2004, 0.5493, 0.6951]], "relaxed_in": "r²SCAN", "starting_structure": "a measured one from the Crystallography Open Database"}, "ground_state": {"method": "r²SCAN", "program": "our DFT code", "energy_above_hull_meV_per_atom": 0, "magnetic_order": "none"}, "notes_on_the_results": {"notes": ["As the Fermi level rises through the gap, the defect's charge goes from +1 to 0. (+1/0) lies 1.96 eV above the valence-band top and 0.64 eV below the conduction-band bottom. No negative state was found to be stable in the gap (though the crossing (0/−1) lies only 0.05 eV inside the conduction band).", "Counting from the valence-band top, the study from r²SCAN's energies, in HSE06's gap of 2.1 eV, has (+1/0) at 1.76 eV; (0/−1) at 2.03 eV. That puts (+1/0) 0.38 eV and (0/−1) 0.10 eV below HSE06's conduction-band bottom.", "At a charge of +1, it has 1 O at 0.98 Å. At a charge of 0, with one unpaired electron and 71% of the atoms' spin on one Rh, it has 1 O at 0.98 Å.", "At a charge of −1, DD-RSH-CAM leaves a force of 0.8 eV/Å, net of any in the perfect cell, on an atom of a localised state that misses being stable by 0.05 eV, so that state might gain up to some tenths of an eV by relaxing.", "The remaining notes are on the crystal's structure and ground state.", "Learned potentials relaxed some other structures of this formula and put them higher, and DFT didn't calculate them, so one may still be lower.", "In our tests on compounds of Rh, Ir, Pd, Pt or Au with oxygen or a halogen, so narrow a gap in r²SCAN was typically 45 to 65% narrower than HSE06's, which may itself be too wide."]}, "run_times": {"this_property": ["Our DFT code, r²SCAN DFPT permittivity and Born charges with their ground state (20 atoms, 96 k-points, further k-points of its own for the field's response): 54 s on 16 vCPUs (AMD EPYC).", "Our DFT code, RPA@r²SCAN dielectric matrix at one q-point with its ground state (20 atoms, 2 k-points, 1,046 empty bands, 150 eV screening cutoff): 25 s on 16 vCPUs (AMD EPYC).", "Our DFT code, DD-RSH-CAM single point (20 atoms, 64 k-points): 80 s on 16 vCPUs (AMD EPYC).", "Our DFT code, DD-RSH-CAM's screened stand-in single point with band energies (20 atoms, 64 k-points, bands at 1 k-point): 1.8 min on 16 vCPUs (AMD EPYC).", "Our DFT code, r²SCAN single point (20 atoms, 36 k-points): 9 s on 4 vCPUs (AMD EPYC).", "Our DFT code, HSE06 single point with band energies (20 atoms, 64 k-points, bands at 1 k-point): 3.4 min on 16 vCPUs (AMD EPYC).", "Our DFT code, r²SCAN single point with band energies (20 atoms, 90 k-points, bands at 4 k-points): 16 s on 4 vCPUs (AMD EPYC).", "Our DFT code, r²SCAN DFPT Γ-point phonons, permittivity and Born charges with their ground state (20 atoms, 96 k-points, further k-points of its own for the field's response): 2.0 min on 16 vCPUs (AMD EPYC).", "pydefect, finite-size charge corrections, 15 runs: 2 to 3 s each on 4 vCPUs (AMD EPYC), summing to 37 s.", "Its runs, timed or not, include those on the perfect crystal, and the semilocal search for the defect's structures."]}}